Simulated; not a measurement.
{"material": "YLuO₃/CaZr₀.₇₅Ti₀.₂₅O₃ on CaZr₀.₇₅Ti₀.₂₅O₃(001)", "family": "junctions of perovskite oxides", "design": {"substrate": "CaZr0.75Ti0.25O3", "face": "001", "first": "YLuO3", "second": "CaZr0.75Ti0.25O3"}, "junction": "YLuO₃/CaZr₀.₇₅Ti₀.₂₅O₃ on CaZr₀.₇₅Ti₀.₂₅O₃(001)", "structure": "perovskite", "substrate": "CaZr₀.₇₅Ti₀.₂₅O₃", "face": "(001)", "method": {"program": "dft", "version": "0.2.0 for most permittivities and relaxations of superlattices", "settings": "PAW at 520 eV. Each layer is relaxed in r²SCAN as a strained bulk crystal. Its band edges are those of a dielectric-dependent hybrid, which is PBE0 with its share of exact exchange set once to the inverse of the layer's electronic permittivity in r²SCAN. r²SCAN adds the shifts from a finer k-mesh and from spin–orbit coupling. The potentials at the atoms of an r²SCAN superlattice line up the two layers, whose middles are held while the interfaces relax, and the barriers are the mean of its two interfaces'."}, "check_against_measurements": {"summary": "The barrier for holes was compared with five measured junctions (Schafranek et al., 2011; Treske et al., 2015; Baniecki et al., 2017; Kim et al., 2019; Hoffmann et al., 2026), which are too few for a verdict. Two of the five are photoemission values that their authors think 0.3 and 0.4 eV too small, and two more junctions were left out since laboratories disagree. Its mean error was 0.58 eV in a value, more than the measured values' mean size of 0.34 eV, and 0.43 eV in a change between two junctions, which beats predicting no change (0.73 eV) only through one of the five. Two barriers calculated as 1.1 eV were measured as 0.16 and 0.30 eV, and one calculated as −0.54 eV as 0.15 eV. HSE06, which hadn't been chosen beforehand, did better on the same five, with 0.37 eV in a value and 0.16 eV in a change. The barrier for electrons did worse than predicting no change, with a mean error of 1.2 eV on six junctions, whose values were derived from valence offsets and gaps, or from tunnelling fits that their authors call underestimates (Kim et al., 2017 and 2019; Cho et al., 2021). Alloys and the gaps are unchecked.", "properties": {"barrier for holes": {"bar": "missed, with too few cases, an error in a change of 0.43 eV, against a bar of 0.35 and 0.73 for predicting no change, and an error in a value of 0.58 eV, against a bar of 0.17", "least_change_taken_as_resolved": "0.75 eV"}}, "failed": {"barrier for electrons": "an error in a change of 0.83 eV, against a bar of 0.13 and 0.27 for predicting no change"}}, "warnings": "An alloy is one small ordered cell, the interfaces are undoped, and the atoms don't vibrate. Whether a layer could be grown, or would relax its strain, separate or take another structure, is untested. Each bulk layer keeps a centre of inversion, so a ferroelectric is calculated unpolarised. The superlattice's free planes can polarise. In five junctions with a titanate, barring their moves in the plane changed the r²SCAN line-up by up to 0.05 eV. Relaxed in the DFT code's r²SCAN, eleven alloys' lattice constants lay from 0.1% below to 0.8% above the interpolated ones, so an alloy's strains can be out by that much. Two B cations in equal amounts are in rock-salt order, whose gap may be far from a random alloy's. The layers share an AO plane at one interface and a BO₂ plane at the other, and the barriers are the mean of the two. Those planes leave no charge even where the cations' valences differ, so any electron gas is left out.", "definitions": "The barrier for electrons is the second layer's conduction edge less the first's, and that for holes is the first's valence edge less the second's. Of the four methods, the last is the result, and the only one that the check against measurements speaks of. The substrate only sets the lattice in the plane. Strain is positive under tension, against a lattice that in an alloy is interpolated linearly between calculated ones.", "barriers_from_the_first_layer_into_the_second_eV": {"r²SCAN": {"electrons": -2.314, "holes": 1.095}, "HSE06": {"electrons": -2.061, "holes": 0.741}, "dielectric-dependent hybrid": {"electrons": -2.127, "holes": 0.612}, "that hybrid with spin–orbit coupling": {"electrons": -2.125, "holes": 0.808}}, "calculated_alignment": "staggered (type II)", "layers": [{"material": "YLuO₃", "is_an_ordered_model_of_an_alloy": false, "strains_along_the_cell_vectors_in_the_plane_percent": [-2.61, -2.61], "principal_strains_in_the_plane_percent": [-2.61, -2.61], "strain_along_the_growth_percent": 3.99, "mean_bonds_A": {"Lu–O": 2.198}, "warning": "The spin–orbit shift of a valence edge with Lu 4f in it is r²SCAN's, and is too large. In LaLuO₃ the DFT code gives 0.21 eV in r²SCAN, and 0.04 eV in the hybrid itself.", "mean_B_O_B_angles_degrees": {"in the plane": 134.8, "across the plane": 133.4}, "electronic_permittivity_r2scan": 4.12, "share_of_exact_exchange": 0.242, "orbitals_of_the_edges_r2scan": {"valence": {"O 2p": 0.674, "Lu 5p": 0.011, "Lu 4f": 0.312}, "conduction": {"O 2s": 0.185, "O 2p": 0.063, "Lu 5s": 0.01, "Lu 6s": 0.155, "Lu 5d": 0.087, "Y 4s": 0.01, "Y 5s": 0.297, "Y 4d": 0.192}}, "gap_eV": {"r²SCAN": 4.597, "HSE06": 5.865, "dielectric-dependent hybrid": 6.514, "that hybrid with spin–orbit coupling": 6.311}, "structure_before_relaxing_A": {"symbols": ["O", "O", "O", "O", "O", "O", "O", "O", "O", "O", "O", "O", "Lu", "Lu", "Lu", "Lu", "Y", "Y", "Y", "Y"], "cell": [[5.604, 0.0, 0.0], [0.0, 5.604, 0.0], [0.0, 0.0, 8.266989]], "positions": [[1.2609, 1.5411, -0.206684], [4.0629, 1.2609, 0.206684], [1.5411, 4.3431, -0.206684], [4.3431, 4.0629, 0.206684], [0.280187, 0.0, 2.066747], [2.521813, 2.802, 2.066747], [1.2609, 1.5411, 4.340179], [4.0629, 1.2609, 3.92681], [1.5411, 4.3431, 4.340179], [4.3431, 4.0629, 3.92681], [-0.280187, 0.0, 6.200242], [3.082187, 2.802, 6.200242], [0.0, 0.0, 0.0], [2.802, 2.802, 0.0], [0.0, 0.0, 4.133494], [2.802, 2.802, 4.133494], [2.802, 0.0, 2.066747], [0.0, 2.802, 2.066747], [2.802, 0.0, 6.200242], [0.0, 2.802, 6.200242]]}, "structure_after_relaxing_A": {"symbols": ["O", "O", "O", "O", "O", "O", "O", "O", "O", "O", "O", "O", "Lu", "Lu", "Lu", "Lu", "Y", "Y", "Y", "Y"], "cell": [[5.604, 0.0, 0.0], [0.0, 5.604, 0.0], [0.0, 0.0, 8.46156]], "positions": [[1.095084, 1.705963, 7.759798], [3.897084, 1.096037, 0.701762], [1.706916, 4.507963, 7.759798], [4.508916, 3.898037, 0.701762], [0.819032, 0.398908, 2.11539], [1.982968, 3.200908, 2.11539], [1.095084, 1.705963, 4.932542], [3.897084, 1.096037, 3.529018], [1.706916, 4.507963, 4.932542], [4.508916, 3.898037, 3.529018], [4.784968, -0.398908, 6.34617], [3.621032, 2.403092, 6.34617], [-0.0, -0.0, -0.0], [2.802, 2.802, -0.0], [0.0, -0.0, 4.23078], [2.802, 2.802, 4.23078], [2.949208, -0.305948, 2.11539], [-0.147208, 2.496052, 2.11539], [2.654792, 0.305948, 6.34617], [0.147208, 3.107948, 6.34617]]}}, {"material": "CaZr₀.₇₅Ti₀.₂₅O₃", "is_an_ordered_model_of_an_alloy": true, "strains_along_the_cell_vectors_in_the_plane_percent": [0.0, 0.0], "principal_strains_in_the_plane_percent": [0.0, 0.0], "strain_along_the_growth_percent": 0.1, "mean_bonds_A": {"Zr–O": 2.091, "Ti–O": 1.987}, "mean_B_O_B_angles_degrees": {"in the plane": 147.9, "across the plane": 146.8}, "electronic_permittivity_r2scan": 4.55, "share_of_exact_exchange": 0.22, "orbitals_of_the_edges_r2scan": {"valence": {"O 2p": 0.99, "Zr 4p": 0.009}, "conduction": {"O 2p": 0.029, "Zr 4d": 0.243, "Ti 3d": 0.722}}, "gap_eV": {"r²SCAN": 3.378, "HSE06": 4.544, "dielectric-dependent hybrid": 5.0, "that hybrid with spin–orbit coupling": 4.994}, "structure_before_relaxing_A": {"symbols": ["O", "O", "O", "O", "O", "O", "O", "O", "O", "O", "O", "O", "Zr", "Zr", "Zr", "Ti", "Ca", "Ca", "Ca", "Ca"], "cell": [[5.604, 0.0, 0.0], [0.0, 5.604, 0.0], [0.0, 0.0, 7.925]], "positions": [[1.2609, 1.5411, -0.198131], [4.0629, 1.2609, 0.198131], [1.5411, 4.3431, -0.198131], [4.3431, 4.0629, 0.198131], [0.280191, 0.0, 1.98125], [2.521809, 2.802, 1.98125], [1.2609, 1.5411, 4.160631], [4.0629, 1.2609, 3.764369], [1.5411, 4.3431, 4.160631], [4.3431, 4.0629, 3.764369], [-0.280191, 0.0, 5.94375], [3.082191, 2.802, 5.94375], [0.0, 0.0, 0.0], [2.802, 2.802, 0.0], [0.0, 0.0, 3.9625], [2.802, 2.802, 3.9625], [2.802, 0.0, 1.98125], [0.0, 2.802, 1.98125], [2.802, 0.0, 5.94375], [0.0, 2.802, 5.94375]]}, "structure_after_relaxing_A": {"symbols": ["O", "O", "O", "O", "O", "O", "O", "O", "O", "O", "O", "O", "Zr", "Zr", "Zr", "Ti", "Ca", "Ca", "Ca", "Ca"], "cell": [[5.604, 0.0, 0.0], [0.0, 5.604, 0.0], [0.015463, 0.06117, 7.932696]], "positions": [[1.100503, 1.776878, 7.480304], [3.885256, 1.089056, 0.436489], [1.734208, 4.576114, 7.496207], [4.51896, 3.888292, 0.452392], [0.582124, 0.226348, 1.991253], [2.269777, 2.997637, 2.059599], [1.224892, 1.705017, 4.360788], [3.928748, 1.236534, 3.579016], [1.690716, 4.428636, 4.35368], [4.394571, 3.960153, 3.571908], [5.03734, -0.165178, 5.941443], [3.349686, 2.667533, 5.873097], [0.0, 0.0, 0.0], [2.802, 2.802, -0.0], [0.007732, 0.030585, 3.966348], [2.809732, 2.832585, 3.966348], [2.858861, -0.253132, 2.054752], [-0.052425, 2.58082, 2.049004], [2.760602, 0.314302, 5.877945], [0.067888, 3.08435, 5.883692]]}}], "superlattice": {"thicknesses_A": {"CaZr₀.₇₅Ti₀.₂₅O₃": 21.8, "YLuO₃": 27.5}, "atoms_held": [1, 3, 6, 8, 11, 14, 17, 20, 23, 26, 29, 31, 34, 36, 39, 42, 45, 48, 51, 53, 56, 59, 63, 66, 70, 73, 76, 79, 82, 85, 89, 92, 95, 98, 102, 105, 108, 111, 115, 118], "structure_before_relaxing_A": {"symbols": ["O", "O", "O", "O", "O", "O", "O", "O", "O", "O", "O", "O", "O", "O", "O", "O", "O", "O", "O", "O", "O", "O", "O", "O", "O", "O", "O", "O", "O", "O", "O", "O", "O", "Zr", "Zr", "Zr", "Zr", "Zr", "Zr", "Zr", "Zr", "Ti", "Ti", "Ti", "Ca", "Ca", "Ca", "Ca", "Ca", "Ca", "Ca", "Ca", "Ca", "Ca", "Ca", "O", "O", "O", "O", "O", "O", "O", "O", "O", "O", "O", "O", "O", "O", "O", "O", "O", "O", "O", "O", "O", "O", "O", "O", "O", "O", "O", "O", "O", "O", "O", "O", "O", "O", "O", "O", "O", "O", "O", "Lu", "Lu", "Lu", "Lu", "Lu", "Lu", "Lu", "Lu", "Lu", "Lu", "Lu", "Lu", "Lu", "Y", "Y", "Y", "Y", "Y", "Y", "Y", "Y", "Y", "Y", "Y", "Y", "Y"], "cell": [[5.604, 0.0, 0.0], [0.0, 5.604, 0.0], [0.042523, 0.168218, 49.314984]], "positions": [[1.127563, 1.883926, 48.862592], [1.100503, 1.776878, 7.480304], [1.115966, 1.838048, 15.413], [3.900719, 1.150226, 8.369185], [3.916182, 1.211396, 16.301881], [1.761268, 4.683162, 48.878495], [1.734208, 4.576114, 7.496207], [1.749671, 4.637284, 15.428903], [4.534423, 3.949462, 8.385088], [4.549886, 4.010632, 16.317784], [0.582124, 0.226348, 1.991253], [0.597587, 0.287518, 9.923949], [0.61305, 0.348688, 17.856645], [2.269777, 2.997637, 2.059599], [2.28524, 3.058807, 9.992295], [2.300703, 3.119977, 17.924991], [1.224892, 1.705017, 4.360788], [1.240355, 1.766187, 12.293484], [1.255818, 1.827357, 20.22618], [3.928748, 1.236534, 3.579016], [3.944211, 1.297704, 11.511712], [3.959674, 1.358874, 19.444408], [1.690716, 4.428636, 4.35368], [1.706179, 4.489806, 12.286376], [1.721642, 4.550976, 20.219072], [4.394571, 3.960153, 3.571908], [4.410034, 4.021323, 11.504604], [4.425497, 4.082493, 19.4373], [5.03734, 5.438822, 5.941443], [5.052803, 5.499992, 13.874139], [3.349686, 2.667533, 5.873097], [3.365149, 2.728703, 13.805793], [3.380612, 2.789873, 21.738489], [-0.0, 0.0, -0.0], [0.015463, 0.06117, 7.932696], [0.030926, 0.12234, 15.865392], [2.817463, 2.86317, 7.932696], [2.832926, 2.92434, 15.865392], [0.007732, 0.030585, 3.966348], [0.023195, 0.091755, 11.899044], [0.038658, 0.152925, 19.83174], [2.809732, 2.832585, 3.966348], [2.825195, 2.893755, 11.899044], [2.840658, 2.954925, 19.83174], [2.858861, 5.350868, 2.054752], [2.874324, 5.412038, 9.987448], [2.889787, 5.473208, 17.920144], [5.551575, 2.58082, 2.049004], [5.567038, 2.64199, 9.9817], [5.582501, 2.70316, 17.914396], [2.760602, 0.314302, 5.877945], [2.776065, 0.375472, 13.810641], [0.067888, 3.08435, 5.883692], [0.083351, 3.14552, 13.816388], [0.098814, 3.20669, 21.749084], [1.137607, 1.87418, 23.228542], [1.137607, 1.87418, 31.690102], [1.137607, 1.87418, 40.151662], [3.939607, 1.264254, 24.632066], [3.939607, 1.264254, 33.093626], [3.939607, 1.264254, 41.555186], [3.897084, 1.096037, 0.701762], [1.749439, 4.67618, 23.228542], [1.749439, 4.67618, 31.690102], [1.749439, 4.67618, 40.151662], [4.551439, 4.066255, 24.632066], [4.551439, 4.066255, 33.093626], [4.551439, 4.066255, 41.555186], [4.508916, 3.898037, 0.701762], [0.861555, 0.567126, 26.045694], [0.861555, 0.567126, 34.507254], [0.861555, 0.567126, 42.968814], [2.025491, 3.369125, 26.045694], [2.025491, 3.369125, 34.507254], [2.025491, 3.369125, 42.968814], [1.137607, 1.87418, 28.862846], [1.137607, 1.87418, 37.324406], [1.137607, 1.874181, 45.785966], [3.939607, 1.264254, 27.459322], [3.939607, 1.264254, 35.920882], [3.939607, 1.264254, 44.382442], [1.749439, 4.67618, 28.862846], [1.749439, 4.67618, 37.324406], [1.749439, 4.67618, 45.785966], [4.551439, 4.066255, 27.459322], [4.551439, 4.066255, 35.920882], [4.551439, 4.066255, 44.382442], [4.827491, 5.37331, 21.814914], [4.827491, 5.37331, 30.276474], [4.827491, 5.37331, 38.738034], [4.827491, 5.37331, 47.199594], [3.663555, 2.57131, 30.276474], [3.663555, 2.57131, 38.738034], [3.663555, 2.57131, 47.199594], [0.042523, 0.168218, 23.930304], [0.042523, 0.168218, 32.391864], [0.042523, 0.168218, 40.853424], [2.844523, 2.970218, 23.930304], [2.844523, 2.970218, 32.391864], [2.844523, 2.970217, 40.853424], [2.802, 2.802, 0.0], [0.042523, 0.168218, 28.161084], [0.042523, 0.168218, 36.622644], [0.042523, 0.168218, 45.084204], [2.844523, 2.970218, 28.161084], [2.844523, 2.970218, 36.622644], [2.844523, 2.970218, 45.084204], [2.991731, 5.46627, 26.045694], [2.991731, 5.46627, 34.507254], [2.991731, 5.46627, 42.968814], [5.499315, 2.66427, 26.045694], [5.499315, 2.66427, 34.507254], [5.499315, 2.66427, 42.968814], [2.697315, 0.474166, 21.814914], [2.697315, 0.474165, 30.276474], [2.697315, 0.474166, 38.738034], [2.697315, 0.474166, 47.199594], [0.189731, 3.276166, 30.276474], [0.189731, 3.276166, 38.738034], [0.189731, 3.276166, 47.199594]]}, "structure_after_relaxing_A": {"symbols": ["O", "O", "O", "O", "O", "O", "O", "O", "O", "O", "O", "O", "O", "O", "O", "O", "O", "O", "O", "O", "O", "O", "O", "O", "O", "O", "O", "O", "O", "O", "O", "O", "O", "Zr", "Zr", "Zr", "Zr", "Zr", "Zr", "Zr", "Zr", "Ti", "Ti", "Ti", "Ca", "Ca", "Ca", "Ca", "Ca", "Ca", "Ca", "Ca", "Ca", "Ca", "Ca", "O", "O", "O", "O", "O", "O", "O", "O", "O", "O", "O", "O", "O", "O", "O", "O", "O", "O", "O", "O", "O", "O", "O", "O", "O", "O", "O", "O", "O", "O", "O", "O", "O", "O", "O", "O", "O", "O", "O", "Lu", "Lu", "Lu", "Lu", "Lu", "Lu", "Lu", "Lu", "Lu", "Lu", "Lu", "Lu", "Lu", "Y", "Y", "Y", "Y", "Y", "Y", "Y", "Y", "Y", "Y", "Y", "Y", "Y"], "cell": [[5.604, 0.0, 0.0], [0.0, 5.604, 0.0], [0.042523, 0.168218, 49.314984]], "positions": [[1.146707, 1.703708, 48.646899], [1.100503, 1.776878, 7.480304], [1.104027, 1.844783, 15.438319], [3.900719, 1.150226, 8.369185], [3.907059, 1.200604, 16.295937], [1.663431, 4.565002, 48.639495], [1.734208, 4.576114, 7.496207], [1.756765, 4.644991, 15.440611], [4.534423, 3.949462, 8.385088], [4.560158, 3.995233, 16.304136], [0.516354, 0.226074, 1.936521], [0.597587, 0.287518, 9.923949], [0.585737, 0.328696, 17.875117], [2.322752, 3.01755, 2.095822], [2.28524, 3.058807, 9.992295], [2.304365, 3.129696, 17.929062], [1.212771, 1.72407, 4.328772], [1.240355, 1.766187, 12.293484], [1.274674, 1.790668, 20.247258], [3.920748, 1.237331, 3.592505], [3.944211, 1.297704, 11.511712], [3.932209, 1.311613, 19.441422], [1.696422, 4.461179, 4.332969], [1.706179, 4.489806, 12.286376], [1.760853, 4.587307, 20.281747], [4.416358, 3.961418, 3.593681], [4.410034, 4.021323, 11.504604], [4.455801, 4.04507, 19.412399], [5.041761, 5.44969, 5.936185], [5.052803, 5.499992, 13.874139], [3.346693, 2.672605, 5.881384], [3.365149, 2.728703, 13.805793], [3.458091, 2.71391, 21.679349], [-0.089748, -0.066816, -0.079044], [0.015463, 0.06117, 7.932696], [0.026312, 0.114486, 15.871263], [2.817463, 2.86317, 7.932696], [2.834428, 2.922368, 15.875242], [-0.001212, 0.039452, 3.960298], [0.023195, 0.091755, 11.899044], [0.007866, 0.152047, 19.869542], [2.825316, 2.839531, 3.951649], [2.825195, 2.893755, 11.899044], [2.913134, 2.967687, 19.863286], [2.788591, 5.375341, 2.134127], [2.874324, 5.412038, 9.987448], [2.864894, 5.469247, 17.902828], [5.65048, 2.613374, 2.128235], [5.567038, 2.64199, 9.9817], [5.616324, 2.685962, 17.884143], [2.759388, 0.324528, 5.886223], [2.776065, 0.375472, 13.810641], [0.065552, 3.092113, 5.88771], [0.083351, 3.14552, 13.816388], [0.154163, 3.210769, 21.776041], [1.221799, 1.833546, 23.154857], [1.137607, 1.87418, 31.690102], [1.139008, 1.86519, 40.14813], [4.028664, 1.316699, 24.570072], [3.939607, 1.264254, 33.093626], [3.949622, 1.262554, 41.557282], [3.703653, 0.761594, 0.295445], [1.910757, 4.777105, 23.275758], [1.749439, 4.67618, 31.690102], [1.747325, 4.665176, 40.144554], [4.572052, 4.086107, 24.593925], [4.551439, 4.066255, 33.093626], [4.542811, 4.067212, 41.562749], [4.786531, 3.64579, 0.322815], [0.906903, 0.591162, 26.037561], [0.861555, 0.567126, 34.507254], [0.884205, 0.55743, 42.976458], [2.022999, 3.390501, 26.012942], [2.025491, 3.369125, 34.507254], [2.012131, 3.360385, 42.974161], [1.15139, 1.87387, 28.861015], [1.137607, 1.87418, 37.324406], [1.15063, 1.827091, 45.840848], [3.969237, 1.300963, 27.397202], [3.939607, 1.264254, 35.920882], [3.983348, 1.262539, 44.369217], [1.732924, 4.666205, 28.872541], [1.749439, 4.67618, 37.324406], [1.759448, 4.63818, 45.83278], [4.530048, 4.10559, 27.412763], [4.551439, 4.066255, 35.920882], [4.531965, 4.06319, 44.382767], [4.937588, 5.52176, 21.815682], [4.825143, 5.377409, 30.263678], [4.827491, 5.37331, 38.738034], [4.873911, 5.365034, 47.211173], [3.666823, 2.573415, 30.259393], [3.663555, 2.57131, 38.738034], [3.647581, 2.548475, 47.168825], [0.141798, 0.159502, 23.9434], [0.042523, 0.168218, 32.391864], [0.051087, 0.160305, 40.856822], [2.810921, 2.984599, 23.938124], [2.844523, 2.970218, 32.391864], [2.837577, 2.962581, 40.859986], [2.883516, 2.750705, -0.037895], [0.053362, 0.179578, 28.140852], [0.042523, 0.168218, 36.622644], [0.082668, 0.133711, 45.070928], [2.843505, 2.983302, 28.137414], [2.844523, 2.970218, 36.622644], [2.829536, 2.933809, 45.087356], [3.044297, 5.484881, 25.965728], [2.991731, 5.46627, 34.507254], [3.021098, 5.448207, 42.977318], [5.480071, 2.674415, 26.017756], [5.499315, 2.66427, 34.507254], [5.480752, 2.648344, 42.974136], [2.735695, 0.505092, 21.77776], [2.693112, 0.47667, 30.273008], [2.697315, 0.474166, 38.738034], [2.700702, 0.433617, 47.278439], [0.197136, 3.280958, 30.272103], [0.189731, 3.276166, 38.738034], [0.180954, 3.215893, 47.269633]]}}, "run_times": ["r²SCAN relaxation of a strained layer in the DFT code, 4 runs (20 atoms): 33 to 140 s each on 16 vCPUs (AMD EPYC, Intel Xeon).", "r²SCAN bands and permittivity of a strained layer in the DFT code, 2 runs (20 atoms): 110 to 165 s each on 16 vCPUs (AMD EPYC, Intel Xeon).", "r²SCAN, HSE06, dielectric-dependent hybrid and spin–orbit levels of a strained layer in the DFT code, 2 runs (20 atoms): 163 to 260 s each on 16 vCPUs (AMD EPYC, Intel Xeon).", "r²SCAN relaxation of the superlattice (120 atoms): 491 s on 16 vCPUs (Intel Xeon)."]}